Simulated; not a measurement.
{"formula": "NbPd9Zn2", "space_group": "P4/mmm", "property": "Bader charges", "method": {"name": "r²SCAN, with Bader's analysis of the density", "program": "our DFT code", "known_error": "In our tests on over 100 crystals, our DFT code's and VASP's mean charges of an element differed by 0.01 e in the median, and by about 0.3 e at most, in perchlorates, where our DFT code's match a calculation with all the electrons."}, "notes": ["Sites are numbered by element in the order of the structure's list, and are given only where an element's atoms differ by 0.05 e or more.", "A Bader charge is not an oxidation state: in a salt it's usually smaller, and in an alloy it also counts how the atoms share the space.", "Our own script averages the atoms' charges, and gives any maximum of the density on a bond between two like atoms of a non-metal or metalloid to those atoms.", "Electrons between the atoms, as in an electride, count as an atom's unless the density has a maximum there."], "values": {"mean_charges_e": {"Nb": 1.57, "Pd": -0.29, "Zn": 0.54}, "charges_of_unlike_sites_e": {"Pd1": -0.44, "Pd2": -0.22, "Pd3": -0.21, "Pd4": -0.34}, "mean_basin_volumes_Å3": {"Nb": 12.4, "Pd": 15.8, "Zn": 11.5}}, "structure": {"cell": {"a": 3.912, "c": 11.61}, "sites": [["Nb", "1a", 0, 0, 0], ["Pd", "1c", 0.5, 0.5, 0], ["Pd", "2e", 0, 0.5, 0.5], ["Pd", "2h", 0.5, 0.5, 0.3318], ["Pd", "4i", 0, 0.5, 0.1657], ["Zn", "2g", 0, 0, 0.3407]], "relaxed_in": "r²SCAN", "starting_structure": "a calculated one from the Alexandria database"}, "ground_state": {"method": "r²SCAN", "program": "our DFT code", "energy_above_hull_meV_per_atom": 36, "magnetic_order": "none"}, "run_times": {"this_property": ["Our DFT code, r²SCAN single point with Bader charges (12 atoms, 486 k-points): 66 s on 4 vCPUs (Intel Xeon)."]}}